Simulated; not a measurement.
{"formula": "C20H10O18Sm2", "space_group": "P-1", "property": "effective masses", "method": {"name": "r²SCAN+rVV10 without spin–orbit coupling or phonons, as the bare bands' conductivity masses, averaged over each edge's carriers at 300 K", "program": "Our DFT code and BoltzTraP2 26.3.1"}, "notes": ["A carrier's mass is the harmonic mean over directions.", "The distance to the next band is the least at one k-point, among the states within 0.1 eV of the edge.", "A density-of-states mass gives the effective density of states at 300 K, and can lie under the conductivity mass where a band isn't parabolic.", "Real 4f levels, which are left out, can lie within the gap, and then take the place of a band edge.", "Values are capped at 50 mₑ. A heavier mass is only rough, and the interpolation's noise can make it far too light.", "Coordinates of k are in the reciprocal axes of the conventional cell.", "The remaining notes are on the crystal's structure and ground state.", "Sm is calculated as trivalent, with its 4f electrons held in the core, so their moment and levels are left out. Its PAW file is pslibrary's, regenerated with an added f projector that was set by agreement with VASP.", "Sm's empty 4f level may really lie below the conduction band, and narrow the gap.", "The gap in r²SCAN+rVV10 is usually too narrow, unless a real 4f level lies inside it."], "caution": "Some of these results are doubtful; see the notes after them.", "structure": {"cell": {"a": 6.302, "b": 9.28, "c": 9.369, "alpha": 88.14, "beta": 73.75, "gamma": 76.63}, "sites": [["Sm", "2i", 0.1504, 0.0593, 0.2806], ["H", "2i", 0.0217, 0.4228, 0.2598], ["H", "2i", 0.1776, 0.0734, 0.8136], ["H", "2i", 0.3185, 0.0088, 0.6559], ["H", "2i", 0.2079, 0.5637, 0.3651], ["H", "2i", 0.3084, 0.3413, 0.9], ["C", "2i", 0.1599, 0.6257, 0.8532], ["C", "2i", 0.3101, 0.2733, 0.4137], ["C", "2i", 0.332, 0.5638, 0.9322], ["C", "2i", 0.3358, 0.5359, 0.4247], ["C", "2i", 0.3454, 0.7981, 0.413], ["C", "2i", 0.3917, 0.4104, 0.9457], ["C", "2i", 0.3918, 0.8235, 0.9803], ["C", "2i", 0.4075, 0.3892, 0.4604], ["C", "2i", 0.4271, 0.6463, 0.4632], ["C", "2i", 0.4405, 0.656, 0.9877], ["O", "2i", 0.0816, 0.5259, 0.8003], ["O", "2i", 0.0988, 0.7598, 0.8369], ["O", "2i", 0.1452, 0.3133, 0.357], ["O", "2i", 0.153, 0.8756, 0.486], ["O", "2i", 0.1648, 0.0448, 0.7189], ["O", "2i", 0.2172, 0.8983, 0.0704], ["O", "2i", 0.3904, 0.1384, 0.4285], ["O", "2i", 0.4546, 0.8407, 0.293], ["O", "2i", 0.4612, 0.1243, 0.1116]], "relaxed_in": "r²SCAN+rVV10", "starting_structure": "a measured one from the Crystallography Open Database"}, "values": {"electron_mass_mₑ": 7.2, "electron_masses_by_direction_mₑ": {"at 12° from c": 3.0, "at 16° from the normal to the bc plane": 18, "at 12° from b": 30}, "electron_density_of_states_mass_mₑ": 6.2, "effective_density_of_conduction_states_at_300_K_per_cm3": 3.9e+20, "conduction_bottom_at": "zone-boundary point k = (0.5, 0, 0)", "distance_to_the_next_conduction_band_eV": 0.13, "hole_mass_mₑ": 12, "hole_masses_by_direction_mₑ": {"at 2° from b": 4.6, "at 7° from the normal to the bc plane": "over 50", "at 7° from c": "over 50"}, "hole_density_of_states_mass_mₑ": 11, "effective_density_of_valence_states_at_300_K_per_cm3": 9.1e+20, "valence_top_at": "Γ", "distance_to_the_next_valence_band_eV": 0.27}, "ground_state": {"method": "r²SCAN+rVV10", "program": "our DFT code", "energy_above_hull_meV_per_atom": 132, "magnetic_order_without_4f_moments": "none"}, "notes_on_the_results": {"notes": ["Holes, whose edge lies at Γ: 4.57 mₑ at 2° from b, 50 at 7° from the normal to the bc plane and 120 at 7° from c, with a harmonic mean of 12.1. Their density-of-states mass, with all bands and valleys, is 11.0 mₑ. At the edge's own wavevector, the next band lies 0.46 eV lower. Among the states within 0.1 eV of the edge, that vertical distance falls to about 0.27 eV."], "on_the_method": {"known_error": "We have no test on bands as narrow as its electrons' and holes', whose masses depend strongly on the functional, and whose real carriers often hop as small polarons."}}, "run_times": {"this_property": ["Our DFT code, r²SCAN+rVV10 single point with band energies, 5 runs (50 atoms, 24 k-points): from 10 s (bands at 1 k-point) to 66 s (bands at 320 k-points) on 16 vCPUs (AMD EPYC), summing to 3.6 min.", "BoltzTraP2, band interpolation and Boltzmann transport (50 atoms, 5 bands, 327 irreducible k-points): 2 s on 4 vCPUs (Intel Xeon).", "Together these used 57 vCPU-minutes."]}}